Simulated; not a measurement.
{"formula": "C7H10Al3FNO12P3", "space_group": "P-1", "property": "point defect", "of": {"defect": "O vacancy", "site": ["O", "2i", 0.3488, 0.9985, 0.8131]}, "method": {"name": "r²SCAN+rVV10 supercell at one k-point, searched from several starting structures in PBEsol, corrected for its size, and set against HSE06's band edges", "program": "VASP 6.6.1, with our DFT code for the band edges and the permittivity, and pydefect 0.10.1 for the correction", "known_error": "Seven anion vacancies' levels were 0.6 eV from measured ones on average; formation energies were 0.5 eV off for Schottky and Frenkel pairs, nearly all in halides, and a like calculation of neutral oxygen vacancies was 0.8 eV off."}, "notes": ["The remaining notes are on the crystal's structure and ground state.", "The gap in r²SCAN+rVV10 is typically 20 to 30% too narrow, by our tests."], "caution": "Some of these results are doubtful; see the notes after them.", "values": {"host_band_gap_eV": 5.19, "stable_charges": [2, 0], "transition_levels": [{"charges": "+2/0", "above_valence_band_eV": null, "below_conduction_band_eV": null}], "formation_energy_with_fermi_level_at_valence_band_top_eV": {"+2": null, "+1": null, "0": 1.96}, "formation_energy_with_fermi_level_in_mid_gap_eV": null, "growth_for_these_energies": {"chemical_potentials_from_elements_at_0_K_eV": {"O": -3.17}, "in_equilibrium_with": ["the phases into which the crystal would decompose, in its place", "elemental C", "N₂ gas at 1000 K and 1 bar", "solid CH₄ from the Materials Project", "solid AlPO₄ from the Materials Project", "solid NH₄AlF₄ from the Materials Project", "solid (NH₄)₃Al₂(PO₄)₃ from the Materials Project", "solid (NH₄)₂Al(CH₂P₂O₆)F"]}, "opposite_growth": {"chemical_potentials_from_elements_at_0_K_eV": {"O": -2.75}, "in_equilibrium_with": ["the phases into which the crystal would decompose, in its place", "elemental C", "solid CH₄ from the Materials Project", "solid AlPO₄ from the Materials Project", "solid AlPO₄·2H₂O"], "adds_to_formation_energy_eV": 0.42}}, "structure": {"cell": {"a": 9.127, "b": 9.265, "c": 9.326, "alpha": 77.93, "beta": 88.15, "gamma": 87.01}, "sites": [["N", "2i", 0.1557, 0.1174, 0.2872], ["H", "2i", 0.0147, 0.7273, 0.7645], ["H", "2i", 0.0354, 0.0973, 0.1074], ["H", "2i", 0.0495, 0.8417, 0.3757], ["H", "2i", 0.0679, 0.1418, 0.7755], ["H", "2i", 0.0656, 0.425, 0.4084], ["H", "2i", 0.095, 0.0186, 0.6566], ["H", "2i", 0.1834, 0.9656, 0.1517], ["H", "2i", 0.2819, 0.3293, 0.5671], ["H", "2i", 0.3294, 0.9665, 0.345], ["H", "2i", 0.4169, 0.0999, 0.5338], ["Al", "2i", 0.1645, 0.6328, 0.0703], ["Al", "2i", 0.3696, 0.6039, 0.6609], ["Al", "2i", 0.4375, 0.1312, 0.9062], ["C", "2i", 0.0111, 0.0802, 0.7083], ["C", "2i", 0.0818, 0.2433, 0.3018], ["C", "2i", 0.0924, 0.0235, 0.1965], ["C", "2i", 0.127, 0.3241, 0.3993], ["C", "2i", 0.248, 0.2721, 0.4848], ["C", "2i", 0.2761, 0.0675, 0.3658], ["C", "2i", 0.3238, 0.1431, 0.4667], ["P", "2i", 0.189, 0.3909, 0.8957], ["P", "2i", 0.3496, 0.8316, 0.8609], ["P", "2i", 0.3827, 0.6418, 0.321], ["O", "2i", 0.0231, 0.3726, 0.8946], ["O", "2i", 0.1951, 0.7818, 0.9244], ["O", "2i", 0.224, 0.4665, 0.0219], ["O", "2i", 0.2299, 0.4936, 0.7486], ["O", "2i", 0.2452, 0.6561, 0.2286], ["O", "2i", 0.2668, 0.2417, 0.9128], ["O", "2i", 0.3257, 0.6485, 0.4764], ["O", "2i", 0.3488, 0.9985, 0.8131], ["O", "2i", 0.3754, 0.7668, 0.7218], ["O", "2i", 0.46, 0.4904, 0.3219], ["O", "2i", 0.4623, 0.7653, 0.9767], ["O", "2i", 0.4871, 0.7647, 0.2691], ["F", "2i", 0.3957, 0.9993, 0.0807]], "relaxed_in": "r²SCAN+rVV10", "starting_structure": "a measured one from the Crystallography Open Database"}, "ground_state": {"method": "r²SCAN+rVV10", "program": "our DFT code", "energy_above_hull_meV_per_atom": 82, "magnetic_order": "none"}, "notes_on_the_results": {"notes": ["Charges from +2 to −2 were calculated, in a supercell of 74 atoms whose images lie 9.1 Å apart. There, at one mean-value k-point, away from Γ, VASP relaxed about 16 defect structures with PBEsol, and then, with r²SCAN+rVV10, the best at each charge that the defect held. A relaxation stops, often at its first step in the second functional, once it is predicted to gain under 4 meV more in the first or 8 meV in the second, and that gain is counted. One that runs out of steps may have up to 50 meV left. The size correction (after Kumagai and Oba) uses a static permittivity of 4.2 to 4.7 by axis. Of three sites it is on the one that is lowest at a charge of 0, by 0.08 and 0.14 eV in PBEsol. Its other charges were started only there, and on another site its levels may differ. Of the twelve sites that O has, only three were calculated.", "Aligned by the mean electrostatic potential, HSE06's valence-band top lies 0.84 eV below r²SCAN+rVV10's, and its conduction-band bottom 0.41 eV above r²SCAN+rVV10's, whose gap is 3.93 eV with the supercell's settings. Unless it is said below, a deep level stays put while those edges move, so its depth changes by that edge's shift.", "At a charge of 0, its nearest P (at first 1.52 Å away) moves about 0.15 Å inwards. At a charge of +2, one F atom nearby moves 2.6 Å, into the empty site, and then has 1 P at 1.56 Å.", "By these energies the crystal can't form from F₂, H₂, N₂ and O₂ at 1000 K and 1 bar (−1.09 eV for F, −0.71 eV for H, −1.03 eV for N and −1.10 eV for O), so, of the growths that its competing phases allow, the one that needs the least of those gases is taken, whether or not it is the best. These energies put the crystal 82 meV per atom above its competing phases of other formulas, so it is taken as level with them, which narrows the chemical potentials' range or fixes them.", "Where this defect's charge is +2, an atom has left its site, or a carrier lies some way off, so the defect has no clear centre. The size correction's point charge is then put at whichever of several places, among the defect's parts, makes the correction largest. One point charge describes so extended a defect only roughly, so that energy and its levels are less sure.", "With the Fermi level near enough to the valence-band top its energy is below zero, so it would form until it had pushed the Fermi level back. No growth is in equilibrium with so unstable a crystal. Its own atoms' chemical potentials are on average 0.08 eV higher than those that are used, and one element's may be many times that, which would shift the formation energies, but not the levels.", "The size correction reaches 1.7 eV, so the energy at a charge of +2 is less sure. Only the nearest neighbours are listed, so longer bonds may be left out. HSE06 often makes so wide a gap too narrow, by a few tenths of an eV or, in the widest, by over 2 eV, so levels may lie further from one edge or both than is given, and one just inside the true gap may be missed. The edges' error also passes into the formation energies of charged states, and of those with a shallow or localised carrier.", "At +2 the search also started with the cation that has lost its O bonded to another anion nearby. The sites were compared without such starts, which only the reported one had. Where that left a charge with several likely forms, r²SCAN+rVV10 relaxed each, and chose among them. A lower form that none of the starts leads to isn't ruled out.", "Separate calculations, on this crystal or similar ones, suggest that, at a charge of +2 or +1, the vacancy may have a lower structure than this search found. So the values that this is estimated to change most aren't given, and others may be off by some tenths of an eV. The other values and notes are for the structures that were found, which may persist behind a barrier that wasn't calculated.", "At one or more charges, the potentials at the distant atoms, on which the correction for the supercell's size is aligned, disagree among themselves. So that correction is unusually uncertain there, and the values that it's likeliest to spoil aren't given."]}, "run_times": {"this_property": ["Our DFT code, r²SCAN single point, 2 runs (74 atoms): 9 s (18 k-points) and 24 s (60 k-points) on 16 vCPUs (AMD EPYC).", "Our DFT code, r²SCAN single point with band energies, 3 runs (74 atoms): from 19 s (36 k-points, bands at 4 k-points) to 49 s (18 k-points, bands at 69 k-points) on 16 vCPUs (AMD EPYC), summing to 99 s.", "Our DFT code, HSE06 single point with band energies (74 atoms, 8 k-points, bands at 2 k-points): 6.3 min on 32 vCPUs (Intel Xeon).", "Our DFT code, r²SCAN DFPT Γ-point phonons, permittivity and Born charges with their ground state (74 atoms, 18 k-points, further k-points of its own for the field's response): 4.2 min on 16 vCPUs (AMD EPYC).", "pydefect, finite-size charge corrections, 17 runs: 2 to 4 s each on 4 vCPUs, summing to 53 s.", "Its runs, timed or not, include those on the perfect crystal, and any on an element, but not those behind its hull of competing phases."]}}